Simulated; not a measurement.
{"formula": "Sc6In2N", "space_group": "Fm-3m", "property": "optical response and colour of a metal", "method": {"name": "r²SCAN", "program": "dft", "known_error": "In our tests on 21 metals, its reflectance near 633 nm missed the measured one by 4 percentage points in the median, but by 19 to 28 in copper, TiN and AuAl₂, and in an earlier test by 38 in VN."}, "notes": ["The spectrum is that of independent particles, without local fields or spin–orbit coupling. The free electrons' damping isn't calculated, but taken as 0.1 eV. The transitions between bands are smeared by 0.1 eV, and their lifetimes, which would smooth peaks and dips, are left out.", "A reflectance is a flat surface's at normal incidence, and the colour is that of its mirror reflection in daylight. They and ε are means over polarisations. The film is free-standing and has that mean ε, and the sunlight is AM1.5G. The sphere is far smaller than the wavelength, and a value for a range is a mean over photon energy. The dip is the lowest clear local minimum from 390 to 750 nm, and its place is only rough.", "These are the figures of the magnetic order that is given, and can change much with that order. The plasma energy and colour can be far off if the moments are false.", "The lowest plasmon is taken as the first energy at which ε₁ rises through zero with an ε₂ under 2, or under 5 if that zero is sharp. The strongest peak of energy loss can lie far higher. Over 8 eV ε₁ often grazes zero, so the plasmon can be many eV wide, and another zero could have counted. Its energy hasn't been tested against measurement."], "caution": "The crystal's structure or ground state is in some doubt; see the notes after the results.", "structure": {"cell": {"a": 9.006}, "sites": [["Sc", "24e", 0.2448, 0, 0], ["In", "8c", 0.25, 0.25, 0.25], ["N", "4a", 0, 0, 0]], "relaxed_in": "r²SCAN", "starting_structure": "a calculated one from the Alexandria database"}, "values": {"unscreened_plasma_energy_of_free_electrons_eV": 2.35, "lowest_plasmon_eV": 12.7, "interband_onset_eV": null, "reflectance_percent": {"450 nm": 46, "550 nm": 42, "633 nm": 50, "650 nm": 49}, "permittivity_at_633_nm": {"ε1": 0.55, "ε2": 17}, "dip_in_reflectance": {"wavelength_nm": 510, "reflectance_percent": 41}, "interband_ε2": {"0.5 eV": 45, "0.75 eV": 17, "1 eV": 13, "1.25 eV": 22, "1.5 eV": 27, "2 eV": 16, "3 eV": 10, "5 eV": 12}, "colour_CIELAB": {"L*": 73, "a*": 9, "b*": -1, "C*": 9}, "sunlight_absorbed_by_an_opaque_piece_percent": 50, "daylight_through_a_10_nm_film_percent": 35, "absorption_of_a_small_sphere_in_water_um2_per_um3": {"400 to 700 nm": 19, "700 to 1350 nm": 5.0}, "mean_interband_ε2_from_800_to_2500_nm": 23}, "ground_state": {"method": "r²SCAN", "program": "dft", "energy_above_hull_meV_per_atom": 44, "magnetic_order": "ferromagnetic", "kind_of_order_is_decided_in_this_method": false}, "notes_on_the_results": {"notes": ["The mean ε₁ first rises through zero at 0.84 eV, but with an ε₂ of 8.3 that is too damped to count as a plasmon. The lowest zero that is sharp, or has little loss, is the plasmon at 12.70 eV.", "Up to 8 eV, the mean ε₂ of the transitions between bands has local peaks of 27 at 1.5 eV, 9.3 at 3.7 eV, 14 at 5.1 eV and 4.6 at 7.4 eV. It is already over 1 at 0.3 eV, the lowest energy that is looked at, so no onset is given. A clear window, in which it stays under 1 just above the plasmon, is looked for only where the plasmon lies under 5 eV.", "Between 0.5 and 5 eV, a small sphere of it in water absorbs with its most prominent peak at 4.20 eV, where its cross-section for each volume is 50 μm² per μm³ and ε is 0.73 + 6.0i. The sphere's plasmon needs ε₁ near −3.5 and a small ε₂.", "The remaining notes are on the crystal's structure and ground state.", "The magnetic order is undecided, since the lowest states are too close to rank with confidence. DFT often gives a metal weak moments that the real one lacks, so this one's may not be real."]}, "run_times": {"this_property": ["r²SCAN single point with independent-particle optics (9 atoms, 8×8×8 k-mesh, 83 empty bands, spin-polarised): 6.5 min on 4 vCPUs (AMD EPYC)."]}}